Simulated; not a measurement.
{"formula": "Na2Zn2O3", "space_group": "P4_32_12", "property": "effective masses", "method": {"name": "r²SCAN without spin–orbit coupling or phonons, as the bare bands' conductivity masses, averaged over each edge's carriers at 300 K", "program": "The DFT code and BoltzTraP2 26.3.1", "known_error": "In our tests against HSE06 with spin–orbit coupling, r²SCAN's mean masses were 8% off for the electrons of 12 semiconductors and 13% off for the holes of nine, which were mostly too light."}, "notes": ["A carrier's mass is the harmonic mean over directions.", "The distance to the next band is the least at one k-point, among the states within 0.1 eV of the edge.", "The remaining notes are on the crystal's structure and ground state.", "The gap of an oxide of Zn, Cd, In or tetravalent Sn in r²SCAN is often half the real one."], "structure": {"cell": {"a": 6.16, "c": 9.347}, "sites": [["Na", "8b", 0.0332, 0.2442, 0.3544], ["Zn", "8b", 0.0438, 0.2453, 0.8858], ["O", "4a", 0.6769, 0.6769, 0], ["O", "8b", 0.0122, 0.7419, 0.594]], "relaxed_in": "r²SCAN", "starting_structure": "a calculated one from the Materials Project"}, "values": {"electron_mass_mₑ": 0.31, "electron_masses_by_direction_mₑ": {"in the ab plane": 0.31, "along c": 0.3}, "electron_density_of_states_mass_mₑ": 0.3, "effective_density_of_conduction_states_at_300_K_per_cm3": 4.1e+18, "conduction_bottom_at": "Γ", "distance_to_the_next_conduction_band_eV": 2.33, "hole_mass_mₑ": 2.9, "hole_masses_by_direction_mₑ": {"in the ab plane": 2.9, "along c": 2.9}, "hole_density_of_states_mass_mₑ": 4.6, "effective_density_of_valence_states_at_300_K_per_cm3": 2.5e+20, "valence_top_at": "Γ", "distance_to_the_next_valence_band_eV": 0.0}, "ground_state": {"method": "r²SCAN", "program": "dft", "energy_above_hull_meV_per_atom": 0, "magnetic_order": "none"}, "run_times": {"this_property": ["r²SCAN single point with band energies, 6 runs (28 atoms, 36 k-points): from 12 s (bands at 24 k-points) to 64 s (bands at 320 k-points) on 16 vCPUs (AMD EPYC), summing to 3.5 min.", "r²SCAN single point with band energies (28 atoms, 36 k-points, bands at 1 k-point): 18 s on 4 vCPUs (AMD EPYC).", "BoltzTraP2, band interpolation and Boltzmann transport (28 atoms, 6 bands, 288 irreducible k-points): 9 s on 4 vCPUs (AMD EPYC).", "Together these used 57 vCPU-minutes."]}}